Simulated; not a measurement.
{"formula": "MoTe4Br", "space_group": "P-1", "property": "electronic permittivity and Born charges", "method": {"name": "HSE06 perturbation theory, with the ions held, on the structure from r²SCAN+rVV10", "program": "dft", "known_error": "In our tests of HSE06 on 19 crystals without moments, the electronic permittivity was typically 2% from the measured one, and at worst 35% too low."}, "notes": ["The indices and the reflectance, at normal incidence, hold well below the gap and above the vibrations, and the polarisability is by Clausius and Mossotti's relation. A single permittivity is a mean over directions, and the single index and the reflectance follow from the mean electronic permittivity. The principal indices are listed lowest first, and the birefringence is their spread.", "Tensors have x along a and y in the plane of a and b, and a Born tensor is that of the atom at its site's listed position, with a row for each direction of the field. An element's sites are numbered in the structure's order.", "The structure's stability wasn't tested in HSE06.", "The values leave out spin–orbit coupling.", "The remaining notes are on the crystal's structure and ground state.", "Without spin–orbit coupling, a narrow gap in r²SCAN+rVV10 of a compound of Sb, Te, Hg or Tl can be too wide as well as too narrow."], "caution": "Some of these results are doubtful; see the notes after them.", "values": {"electronic_permittivity": 9.74, "refractive_index": 3.12, "principal_refractive_indices": [2.717, 3.229, 3.379], "birefringence": 0.663, "reflectance_below_the_gap": 0.265, "electronic_polarisability_Å3_per_formula_unit": 32.6, "electronic_permittivity_tensor": [[11.4, -0.01, 0.2], [-0.01, 7.73, 0.98], [0.2, 0.98, 10.1]], "born_charges_e": [{"site": "Mo", "mean": -1.06, "tensor": [[-1.56, 0.02, -0.02], [-0.01, -0.8, 0.25], [0.02, 0.63, -0.82]]}, {"site": "Te1", "mean": -0.04, "tensor": [[0.07, 0.29, -0.15], [0.18, 0.66, 0.18], [-0.15, -0.03, -0.87]]}, {"site": "Te2", "mean": 1.9, "tensor": [[1.19, -0.03, 0.06], [-0.03, 0.09, 0.23], [0.13, -1.05, 4.42]]}, {"site": "Te3", "mean": 1.09, "tensor": [[0.73, -0.04, -0.02], [0.02, 2.14, 0.51], [-0.02, 1.29, 0.4]]}, {"site": "Te4", "mean": 0.67, "tensor": [[0.65, -0.19, 0.16], [-0.1, 0.06, -0.16], [0.02, -0.16, 1.31]]}, {"site": "Br", "mean": -2.56, "tensor": [[-1.09, -0.06, -0.04], [-0.06, -2.14, -1.01], [0, -0.68, -4.45]]}]}, "structure": {"cell": {"a": 6.848, "b": 7.882, "c": 7.962, "alpha": 112.76, "beta": 102.87, "gamma": 101.44}, "sites": [["Mo", "2i", 0.2177, 0.5001, 0.4985], ["Te", "2i", 0.0354, 0.3851, 0.7283], ["Te", "2i", 0.1214, 0.8311, 0.6748], ["Te", "2i", 0.3895, 0.3578, 0.1906], ["Te", "2i", 0.4611, 0.2625, 0.5646], ["Br", "2i", 0.2561, 0.901, 0.083]], "relaxed_in": "r²SCAN+rVV10", "starting_structure": "a calculated one from the Materials Project"}, "ground_state": {"method": "r²SCAN+rVV10", "program": "dft", "energy_above_hull_meV_per_atom": 0, "magnetic_order": "none"}, "notes_on_the_results": {"notes": ["Light that passes straight through the layers has indices of 3.204 and 3.376, which differ by 0.172.", "Where the gap without exact exchange is narrow or closed, as it is here, HSE06's electronic permittivity can be far off."]}, "run_times": {"this_property": ["HSE06 single point (12 atoms, 36 k-points): 55 s on 16 vCPUs (Intel Xeon).", "HSE06 DFPT permittivity and Born charges with their ground state (12 atoms, 36 k-points, further k-points of its own for the field's response): 10 min on 32 vCPUs (Intel Xeon).", "Together these used 5.7 vCPU-hours."]}}